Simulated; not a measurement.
{"formula": "Ce4N2Se3", "space_group": "Pnma", "property": "effective masses", "method": {"name": "r²SCAN without spin–orbit coupling or phonons, as the bare bands' conductivity masses, averaged over each edge's carriers at 300 K", "program": "The DFT code and BoltzTraP2 26.3.1", "known_error": "We have no test on magnets or on bands as narrow as its holes', whose masses depend strongly on the functional, and whose real carriers often hop as small polarons."}, "notes": ["A carrier's mass is the harmonic mean over directions.", "The distance to the next band is the least at one k-point, among the states within 0.1 eV of the edge.", "A density-of-states mass is that of one band with both spins which would hold as many carriers.", "Spin–orbit coupling splits a degenerate valence top, and can make the holes' density-of-states mass lighter.", "The moments are held in their order, which a real crystal may have lost at 300 K. Another order, even of nearly the same energy, can halve or double a heavy mass.", "Values are capped at 50 mₑ. A heavier mass is only rough, and the interpolation's noise can make it far too light.", "Coordinates of k are in the reciprocal axes of the conventional cell.", "The remaining notes are on the crystal's structure and ground state.", "r²SCAN leaves the 4f electron of trivalent Ce at the Fermi level, which can make an insulator a metal. A partly filled 4f shell has several states in r²SCAN, and a calculation can end in one that is up to 0.1 eV per atom above the lowest.", "Beside the open 4f shell of trivalent Ce, Eu or Yb, the gap in r²SCAN usually opens at the 4f levels, and was 4 to 8 times too narrow in our tests on five oxides.", "r²SCAN can choose the wrong magnetic order, or give one to a crystal that really has none."], "caution": "Some of these results are doubtful; see the notes after them.", "structure": {"cell": {"a": 7.034, "b": 11.407, "c": 10.917}, "sites": [["Ce", "4c", 0.0992, 0.25, 0.1649], ["Ce", "4c", 0.2112, 0.25, 0.5321], ["Ce", "8d", 0.1602, 0.0516, 0.8856], ["N", "8d", 0.0557, 0.6214, 0.9652], ["Se", "4c", 0.4215, 0.25, 0.7657], ["Se", "8d", 0.0634, 0.5816, 0.6371]], "relaxed_in": "r²SCAN", "starting_structure": "a calculated one from the Materials Project"}, "values": {"electron_mass_mₑ": 2.5, "electron_masses_by_direction_mₑ": {"along c": 2.1, "along b": 2.3, "along a": 3.3}, "electron_density_of_states_mass_mₑ": 1.9, "effective_density_of_conduction_states_at_300_K_per_cm3": 6.7e+19, "conduction_bottom_at": "Γ", "distance_to_the_next_conduction_band_of_its_spin_eV": 0.0, "distance_to_the_conduction_bottom_of_the_other_spin_eV": 0.21, "hole_mass_mₑ": "over 50", "hole_masses_by_direction_mₑ": {"along a": 40, "along b": "over 50", "along c": "over 50"}, "hole_density_of_states_mass_mₑ": 18, "effective_density_of_valence_states_at_300_K_per_cm3": 2e+21, "valence_top_at": "zone-boundary point k = (0, 0.5, 0)", "distance_to_the_next_valence_band_of_its_spin_eV": 0.0, "distance_to_the_valence_top_of_the_other_spin_eV": 1.45}, "ground_state": {"method": "r²SCAN", "program": "dft", "energy_above_hull_meV_per_atom": 0, "magnetic_order": "ferromagnetic", "kind_of_order_is_decided_in_this_method": false}, "notes_on_the_results": {"notes": ["The valence band comes within 0.02 eV of its top at Γ too.", "Holes, whose edge lies at the zone-boundary point k = (0, 0.5, 0): 39.9 mₑ along a, 65 along b and 100 along c, with a harmonic mean of 60. Their band comes within 0.02 eV of that edge at Γ, where the gap counts as direct. Their density-of-states mass, that of one band with both spins which would hold as many carriers as all their valleys do, is 18.5 mₑ. Two bands of one spin meet at the edge, to within 5 meV. The other spin's edge lies about 1.45 eV lower.", "HSE06 puts the conduction bottom near k = (0.34, 0, 0), so the electrons' masses may differ from these.", "HSE06 puts the valence top at Γ, so the holes' masses may differ from these.", "The gap of these bands, 0.28 eV, is well under HSE06's, 1.75, so their edges may be other states than the real ones, or have other shapes.", "The conduction band may be cerium's 4f, which r²SCAN misplaces.", "The remaining notes are on the crystal's structure and ground state.", "The magnetic order is undecided, since the lowest states are too close to rank with confidence."]}, "run_times": {"this_property": ["r²SCAN single point with band energies, with its SCF unconverged, 9 runs (36 atoms, 48 k-points, spin-polarised): from 10 min (bands at 160 k-points) to 17 min (bands at 204 k-points) on 16 vCPUs (Intel Xeon), summing to 2.0 h.", "r²SCAN single point with band energies, 9 runs (36 atoms, 48 k-points, spin-polarised): from 9.8 min (bands at 1 k-point) to 31 min (bands at 204 k-points) on 32 vCPUs, summing to 2.7 h.", "BoltzTraP2, band interpolation and Boltzmann transport (36 atoms, 36 bands, 336 irreducible k-points): 10 s on 4 vCPUs (AMD EPYC).", "Together these used 119 vCPU-hours."]}}